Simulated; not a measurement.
{"formula": "TiNbNiAu", "space_group": "P4mm", "property": "optical response and colour of a metal", "method": {"name": "r²SCAN", "program": "dft", "known_error": "In our tests on 21 metals, its reflectance near 633 nm missed the measured one by 4 percentage points in the median, but by 19 to 28 in copper, TiN and AuAl₂, and in an earlier test by 38 in VN."}, "notes": ["The spectrum is that of independent particles, without local fields or spin–orbit coupling. The free electrons' damping isn't calculated, but taken as 0.1 eV. The transitions between bands are smeared by 0.1 eV, and their lifetimes, which would smooth peaks and dips, are left out.", "A reflectance is a flat surface's at normal incidence, and the colour is that of its mirror reflection in daylight. They and ε are means over polarisations. The film is free-standing and has that mean ε, and the sunlight is AM1.5G. The sphere is far smaller than the wavelength, and a value for a range is a mean over photon energy.", "r²SCAN puts the filled d bands of Au too high, so any transitions from them begin too low, in a true metal by some tenths of an eV.", "The lowest plasmon is taken as the first energy at which ε₁ rises through zero with an ε₂ under 2, or under 5 if that zero is sharp. The strongest peak of energy loss can lie far higher. Over 8 eV ε₁ often grazes zero, so the plasmon can be many eV wide, and another zero could have counted. Its energy hasn't been tested against measurement."], "structure": {"cell": {"a": 3.207, "c": 6.035}, "sites": [["Ti", "1a", 0, 0, 0], ["Nb", "1b", 0.5, 0.5, 0.287], ["Ni", "1a", 0, 0, 0.4957], ["Au", "1b", 0.5, 0.5, 0.754]], "relaxed_in": "r²SCAN", "starting_structure": "a calculated one from the Alexandria database"}, "values": {"unscreened_plasma_energy_of_free_electrons_eV": 4.34, "least_unscreened_plasma_energy_over_polarisations_eV": 3.48, "polarisation_of_plasmon_and_onset": "across c", "lowest_plasmon_eV": 13.02, "interband_onset_eV": null, "reflectance_percent": {"450 nm": 59, "550 nm": 58, "633 nm": 59, "650 nm": 59}, "permittivity_at_633_nm": {"ε1": 6.8, "ε2": 32}, "interband_ε2": {"0.5 eV": 10, "0.75 eV": 34, "1 eV": 40, "1.25 eV": 27, "1.5 eV": 28, "2 eV": 32, "3 eV": 20, "5 eV": 8.6}, "colour_CIELAB": {"L*": 81, "a*": 1, "b*": 0, "C*": 1}, "sunlight_absorbed_by_an_opaque_piece_percent": 42, "daylight_through_a_10_nm_film_percent": 15, "width_of_hyperbolic_range_eV": 0.0, "absorption_of_a_small_sphere_in_water_um2_per_um3": {"400 to 700 nm": 10, "700 to 1350 nm": 3.6}, "mean_interband_ε2_from_800_to_2500_nm": 30}, "ground_state": {"method": "r²SCAN", "program": "dft", "energy_above_hull_meV_per_atom": 61, "magnetic_order": "none"}, "notes_on_the_results": {"notes": ["The free electrons' plasma energy is 4.34 eV (4.7 across c and 3.5 along c). The plasmon is given for light polarised across c, where the crystal conducts best. That polarisation's ε₁ first rises through zero at 0.63 eV, but with an ε₂ of 28 that is too damped to count as a plasmon. The lowest zero that is sharp, or has little loss, is the plasmon at 13.02 eV.", "Up to 8 eV, the mean ε₂ of the transitions between bands has local peaks of 46 at 0.9 eV and 35 at 1.7 eV. For light polarised across c, the ε₂ of the transitions between bands is already over 1 at 0.3 eV, the lowest energy that is looked at, so no onset is given. A clear window, in which it stays under 1 just above the plasmon, is looked for only where the plasmon lies under 5 eV.", "At 633 nm, depending on the polarisation, it reflects 61% across c and 57% along c, a contrast of 4 points.", "The absorption of a small sphere of it in water has no strong, clear peak between 0.5 and 5 eV, but rises to 62 μm² per μm³ by 5 eV. The sphere's plasmon needs ε₁ near −3.5 and a small ε₂.", "From 1.99 eV to 2.95 eV, ε₁ is negative for one polarisation and positive for another, and that is the widest of several such stretches. But to count as hyperbolic it has to be larger in size than ε₂ in both, and no such range is 0.05 eV wide. Within that stretch it comes nearest at 2.56 eV, where ε is −2.0 + 25i across c and 2.3 + 29i along c."]}, "run_times": {"this_property": ["r²SCAN single point with independent-particle optics (4 atoms, 968 k-points, 484-point k-mesh for the optics, 67 bands, k·p interpolation between the k-points): 65 s on 4 vCPUs (Intel Xeon)."]}}